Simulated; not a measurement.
{"formula": "ZrNbV2Ge2", "space_group": "P4mm", "property": "magnetic ground state among collinear orders", "method": {"name": "r²SCAN", "program": "dft", "known_error": "On metals of V to Ni other than oxides and halides in our tests, it told rightly whether a magnet has a net moment or is an antiferromagnet in 82 of 96, made strong magnets' net moments 14% too large on average, and gave moments to 13 of 22 that have no magnetic order. Its competing phases and elements may have used any of our builds. Put on one zero, their energies agreed within 0.13 meV per atom in nine of ten, but about one magnetic run in fifty ended in another state."}, "notes": ["The moments are spins alone, and a site's is that within a sphere whose radius is about 0.4 of its atom's shortest bond.", "Plain r²SCAN's moments in the antiferromagnetic metals that we tested were about right where the measured ones are large, but 1 to 2 μB too high where those are about 2 μB or less. Plain r²SCAN also gives moments, small or large, to many metals that have no magnetic order."], "caution": "Some of these results are doubtful; see the notes after them.", "structure": {"cell": {"a": 3.657, "c": 7.245}, "sites": [["Zr", "1a", 0, 0, 0], ["Nb", "1b", 0.5, 0.5, 0.2737], ["V", "2c", 0.5, 0, 0.6318], ["Ge", "1a", 0, 0, 0.3791], ["Ge", "1b", 0.5, 0.5, 0.8859]], "relaxed_in": "r²SCAN", "starting_structure": "a calculated one from the Open Quantum Materials Database"}, "values": {"magnetic_order": "antiferromagnetic", "kind_of_order_is_decided_in_this_method": true, "net_moment_μB_per_formula_unit": 0.0, "site_moments_μB": {"V": [0.81, -0.81]}, "list_of_orders": [{"order": "the ground state's order (spins opposed in all of the V–V pairs at 2.58 Å and half at 7.23 Å)", "energy_meV_per_magnetic_atom": -7.5}, {"order": "spins opposed in all of the V–V pairs at 2.58 Å and all at 7.23 Å", "energy_meV_per_magnetic_atom": -5.7}, {"order": "spins opposed in all of the V–V pairs at 2.58 Å and none at 7.23 Å", "energy_meV_per_magnetic_atom": -5.2}, {"order": "no moments", "energy_meV_per_magnetic_atom": 0}]}, "ground_state": {"method": "r²SCAN", "program": "dft", "energy_above_hull_meV_per_atom": 10}, "notes_on_the_results": {"notes": ["By their coarse meshes of k-points, the list's energies can be several meV off.", "Spins are opposed in all of the V–V pairs at 2.59 Å and in none at 3.66 Å. Only some starts reach its moments, and DFT often gives such a metal moments that the real one lacks, so this one's may not be real.", "This is the lowest state found from 11 collinear starts. The list's distances and energies, per V, are from rougher runs with fewer k-points, on the structure relaxed from parallel spins. With the two compared states relaxed and with the full k-points, this state lies 9.5 meV per V below the state without moments."]}}